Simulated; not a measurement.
{"formula": "Ba5In2Sn", "space_group": "I4/mcm", "property": "magnetic ground state among collinear orders", "method": {"name": "r²SCAN", "program": "dft", "known_error": "On metals with no moment on V to Ni or in an f shell in our tests, it told rightly whether a magnet has a net moment or is an antiferromagnet in 4 of 7, gave moments to 7 of 18 that have no magnetic order, and made weak magnets' moments several times too large. Its competing phases and elements may have used any of our builds. Put on one zero, their energies agreed within 0.13 meV per atom in nine of ten, but about one magnetic run in fifty ended in another state."}, "notes": ["The moments are spins alone, and a site's is that within a sphere whose radius is about 0.4 of its atom's shortest bond.", "A label such as Ba1 counts that element's sites, in the structure's order.", "The values with spin–orbit coupling rest on a further run, with no atom moved and the spins started along c. All the others leave it out.", "The polarisation is averaged over about 0.1 eV."], "caution": "Some of these results are doubtful; see the notes after them.", "values": {"magnetic_order": "ferromagnetic", "kind_of_order_is_decided_in_this_method": false, "net_moment_μB_per_formula_unit": 1.65, "magnetisation_T": 0.054, "site_moments_μB": {"Ba1": 0.06, "Ba2": 0.08, "In": 0.06}, "spin_polarisation_at_fermi_level_percent": 56, "with_spin_orbit": {"net_spin_moment_μB_per_formula_unit": 1.52}, "without_it_on_the_same_k_points": {"net_spin_moment_μB_per_formula_unit": 1.52}, "list_of_orders": [{"order": "parallel spins", "energy_meV_per_magnetic_atom": 0}, {"order": "no moments", "energy_meV_per_magnetic_atom": 15.0}]}, "structure": {"cell": {"a": 9.097, "c": 17.266}, "sites": [["Ba", "4c", 0, 0, 0], ["Ba", "16l", 0.1821, 0.6821, 0.1459], ["In", "8h", 0.3902, 0.8902, 0], ["Sn", "4a", 0, 0, 0.25]], "relaxed_in": "r²SCAN", "starting_structure": "a calculated one from the Alexandria database"}, "ground_state": {"method": "r²SCAN", "program": "dft", "energy_above_hull_meV_per_atom": 29}, "notes_on_the_results": {"notes": ["By their coarse meshes of k-points, the list's energies can be several meV off.", "The magnetic order is undecided, since the lowest states are too close to rank with confidence. One of them has a net moment of 0.3 μB per formula unit, and the values are for another. DFT often gives a metal weak moments that the real one lacks, so this one's may not be real.", "No state is clearly lower than this one, of those found from seven collinear starts. The list's distances and energies, per Ba or In atom, are from rougher runs with fewer k-points, on the structure relaxed from parallel spins. With the two compared states relaxed and with the full k-points, the best other state lies 15.1 meV per Ba or In atom higher. One rougher run, whose opposed spins are slight within the atomic spheres, ended 2.1 meV per Ba or In atom above parallel spins, and isn't counted among the other states. So parallel spins may lead by less or not at all."]}}